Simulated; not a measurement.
{"formula": "Sc4MgRh5", "space_group": "P4/mmm", "property": "Bader charges", "method": {"name": "r²SCAN, with Bader's analysis of the density", "program": "our DFT code", "known_error": "In our tests on over 100 crystals, our DFT code's and VASP's mean charges of an element differed by 0.01 e in the median, and by about 0.3 e at most, in perchlorates, where our DFT code's match a calculation with all the electrons."}, "notes": ["Sites are numbered by element in the order of the structure's list, and are given only where an element's atoms differ by 0.05 e or more.", "A Bader charge is not an oxidation state: in a salt it's usually smaller, and in an alloy it also counts how the atoms share the space.", "Our own script averages the atoms' charges, and gives any maximum of the density on a bond between two like atoms of a non-metal or metalloid to those atoms.", "Electrons between the atoms, as in an electride, count as an atom's unless the density has a maximum there."], "structure": {"cell": {"a": 3.192, "c": 15.858}, "sites": [["Sc", "2g", 0, 0, 0.1933], ["Sc", "2g", 0, 0, 0.3978], ["Mg", "1a", 0, 0, 0], ["Rh", "1d", 0.5, 0.5, 0.5], ["Rh", "2h", 0.5, 0.5, 0.0981], ["Rh", "2h", 0.5, 0.5, 0.2982]], "relaxed_in": "r²SCAN", "starting_structure": "a calculated one from the Open Quantum Materials Database"}, "values": {"mean_charges_e": {"Sc": 1.57, "Mg": 1.58, "Rh": -1.57}, "charges_of_unlike_sites_e": {"Rh1": -1.54, "Rh2": -1.63, "Rh3": -1.52}, "mean_basin_volumes_Å3": {"Sc": 10.0, "Mg": 5.4, "Rh": 23.3}}, "ground_state": {"method": "r²SCAN", "program": "our DFT code", "energy_above_hull_meV_per_atom": 9, "magnetic_order": "none"}, "run_times": {"this_property": ["Our DFT code, r²SCAN single point with Bader charges (10 atoms, 512 k-points): 25 s on 4 vCPUs (AMD EPYC)."]}}